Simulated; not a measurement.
{"formula": "Ge2P2S6", "space_group": "Pc", "property": "point defect", "of": {"defect": "interstitial H"}, "method": {"name": "HSE06 supercell at one k-point, with the atoms held where r²SCAN+rVV10 left them after a search in PBEsol, and corrected for its size", "program": "VASP 6.6.1, with our DFT code for the band gap and the permittivities, and pydefect 0.10.1 for the correction", "known_error": "Hydrogen's levels were 0.09 eV from measured ones on average in eight semiconductors."}, "notes": ["Charges from +1 to −1 were calculated, in a supercell of 60 atoms whose images lie 9.8 Å apart. There, at one mean-value k-point, away from Γ, VASP relaxed 14 defect structures with PBEsol, and then, with r²SCAN+rVV10, the best at each charge that the defect held. A relaxation stops, often at its first step in the second functional, once it is predicted to gain under 4 meV more in the first or 8 meV in the second, and that gain is counted. One that runs out of steps may have up to 50 meV left. The size correction (after Kumagai and Oba) uses a static permittivity of 9 to 21 by axis.", "Only its likeliest places were calculated, so a lower one may have been missed. Only the nearest neighbours are listed, so longer bonds may be left out.", "The remaining notes are on the crystal's structure and ground state.", "The gap in r²SCAN+rVV10 is typically 20 to 30% too narrow, by our tests."], "caution": "Some of these results are doubtful; see the notes after them.", "structure": {"cell": {"a": 6.398, "b": 7.442, "c": 11.456, "beta": 123.29}, "sites": [["Ge", "2a", 0, 0.0947, 0], ["Ge", "2a", 0.4294, 0.3554, 0.4645], ["P", "2a", 0.8321, 0.1365, 0.2346], ["P", "2a", 0.8292, 0.3556, 0.3659], ["S", "2a", 0.0524, 0.4567, 0.8591], ["S", "2a", 0.2018, 0.0715, 0.3388], ["S", "2a", 0.4757, 0.4519, 0.276], ["S", "2a", 0.649, 0.0689, 0.7574], ["S", "2a", 0.6759, 0.2262, 0.0384], ["S", "2a", 0.9667, 0.2328, 0.5529]], "relaxed_in": "r²SCAN+rVV10", "starting_structure": "a guess, made by putting other elements into another crystal's structure, and relaxing or resizing it with learned potentials"}, "values": {"host_band_gap_eV": 2.89, "stable_charges": [1, -1], "transition_levels": [{"charges": "+1/-1", "above_valence_band_eV": 1.52, "below_conduction_band_eV": 1.37}]}, "ground_state": {"method": "r²SCAN+rVV10", "program": "our DFT code", "energy_above_hull_meV_per_atom": 19, "magnetic_order": "none"}, "notes_on_the_results": {"notes": ["VASP then ran HSE06 on four of the defect's structures and on the perfect cell, with the atoms held. Those are the states that were stable in r²SCAN or might become so, and the hybrid hasn't tested any other charge. The valence-band top is the perfect cell's highest level, moved by r²SCAN's step from its k-point to the true top, and the gap of 2.9 eV is HSE06's by our DFT code.", "As the Fermi level rises through the gap, the defect's charge goes from +1 to −1. (+1/−1) lies 1.52 eV above the valence-band top and 1.37 eV below the conduction-band bottom. It takes more than one electron at once (negative U), and there the charge 0 lies 0.35 eV higher.", "Counting from the valence-band top, the study from r²SCAN+rVV10's energies, in the same gap, has (+1/−1) at 1.44 eV.", "At a charge of +1, it has 1 S at 1.38 Å. At a charge of −1, it has 1 P at 1.41 Å.", "HSE06 often makes so wide a gap too narrow, by a few tenths of an eV or, in the widest, by over 2 eV, so levels may lie further from one edge or both than is given, and one just inside the true gap may be missed."]}, "run_times": {"this_property": ["Our DFT code, r²SCAN single point (20 atoms, 24 k-points): 17 s on 4 vCPUs (AMD EPYC).", "Our DFT code, r²SCAN single point (20 atoms, 90 k-points): 13 s on 16 vCPUs (AMD EPYC).", "Our DFT code, r²SCAN single point with band energies, 2 runs (20 atoms, 24 k-points): 14 s (bands at 33 k-points) and 28 s (bands at 75 k-points) on 16 vCPUs (AMD EPYC).", "Our DFT code, r²SCAN single point with band energies (20 atoms, 24 k-points, bands at 9 k-points): 22 s on 4 vCPUs (AMD EPYC).", "Our DFT code, HSE06 single point with band energies (20 atoms, 24 k-points, bands at 3 k-points): 5.4 min on 16 vCPUs (AMD EPYC).", "Our DFT code, r²SCAN single point with band energies (20 atoms, 54 k-points, bands at 4 k-points): 7 s on 16 vCPUs (AMD EPYC).", "Our DFT code, r²SCAN DFPT Γ-point phonons, permittivity and Born charges with their ground state (20 atoms, 36 k-points, further k-points of its own for the field's response): 91 s on 16 vCPUs (AMD EPYC).", "pydefect, finite-size charge corrections, 41 runs: 2 to 6 s each on 4 vCPUs, summing to 2.4 min.", "Its runs, timed or not, include those on the perfect crystal, and the semilocal search for the defect's structures."]}}